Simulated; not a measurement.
{"formula": "CsLi2Cl2F", "space_group": "Cmcm", "property": "orbital make-up of the electronic states", "method": {"name": "r²SCAN+rVV10, with Löwdin's projections of the states", "program": "our DFT code", "known_error": "In our tests on 61 crystals, our DFT code and VASP agreed within 0.05 eV on a centre and 1 point on a share nine times in ten, but another choice of orbitals often changes a share by 10 to 60% of itself, and typically moves a centre by 0.1 eV, or by 0.3 for an early metal's d and 0.7 for a metal's p."}, "notes": ["Our DFT code projects the states on free atoms' orbitals, made orthogonal by Löwdin's method, and our own script averages over energy, so counts and shares are approximate.", "A shell's centre is the mean energy of the middle 80% of its filled states, over all its element's atoms, and its marks are the means around their 10% and 90% points. Its count includes its share of the bonds, so a formally empty shell has one too.", "What a shell has below the lowest energy that is counted, as in the 2s bands of N, O and F, is left out, so its count can be short.", "Energies are from the valence-band top, and states are counted down to −12 eV, or −17 for Cs 5p. A shell may have gaps between its marks, so its centre is a mean and needn't be a level. Weight in a distant band can pull a mark far out, and the centre too.", "The shares of the highest filled and the lowest empty state are means over any states that are degenerate with them. Those within 0.3 eV can differ, since a flatter band nearby can outweigh that state.", "The empty d shell of Cs isn't projected on, so the other atoms' shares take in part of that weight.", "These states are calculated without spin–orbit coupling, which would split Cs 5p.", "The remaining notes are on the crystal's structure and ground state.", "The gap of a halide in r²SCAN+rVV10 is typically 25 to 35% too narrow, by our tests."], "caution": "Some of these results are doubtful; see the notes after them.", "values": {"filled_shells": {"Cs 5p": {"electrons_per_atom": 6.0, "centre_eV": -5.68, "lower_mark_eV": -5.8, "upper_mark_eV": -5.5}, "Cl 3p": {"electrons_per_atom": 5.8, "centre_eV": -0.62, "lower_mark_eV": -1.2, "upper_mark_eV": -0.1}, "F 2p": {"electrons_per_atom": 5.9, "centre_eV": -2.92, "lower_mark_eV": -3.5, "upper_mark_eV": -2.2}}, "shares_within_0.3_eV_of_the_valence_band_top_percent": {"Cl 3p": 98, "the rest": 2}, "shares_within_0.3_eV_of_the_conduction_band_bottom_percent": {"Cl 3p": 1, "the rest": 98}, "shares_of_the_highest_filled_state_percent": {"Cl 3p": 99, "the rest": 1}, "shares_of_the_lowest_empty_state_percent": {"the rest": 100}}, "structure": {"cell": {"a": 9.377, "b": 11.223, "c": 5.372}, "sites": [["Cs", "4c", 0, 0.1664, 0.25], ["Li", "8e", 0.3676, 0, 0], ["Cl", "8g", 0.2244, 0.8813, 0.25], ["F", "4c", 0, 0.5406, 0.25]], "relaxed_in": "r²SCAN+rVV10", "starting_structure": "a calculated one from the Alexandria database"}, "ground_state": {"method": "r²SCAN+rVV10", "program": "our DFT code", "energy_above_hull_meV_per_atom": 71, "magnetic_order": "none"}, "notes_on_the_results": {"notes": ["The highest energy at which Cs 5p holds most of the states is −5.53 eV, and the next band begins 1.75 eV above that.", "The rest of the states lies in shells that aren't named, such as most elements' outer s, or in no orbital, as between the atoms. At the conduction-band bottom it is so large that the named shells are a poor description. Most metals' empty p shells aren't projected on, so their neighbours' counts and shares take in part of that weight."]}, "run_times": {"this_property": ["Our DFT code, r²SCAN+rVV10 single point with density of states (12 atoms, 80 k-points, 704-point k-mesh for the density of states): 11 s on 16 vCPUs (AMD EPYC)."]}}